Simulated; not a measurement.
{"formula": "AgMg2GaTe4", "space_group": "I-42m", "property": "point defect", "of": {"defect": "interstitial H"}, "method": {"name": "HSE06 supercell at one k-point, with the atoms held where r²SCAN+rVV10 left them after a search in PBEsol, and corrected for its size", "program": "VASP 6.6.1, with our DFT code for the band gap and the permittivities, and pydefect 0.10.1 for the correction", "known_error": "Hydrogen's levels were 0.09 eV from measured ones on average in eight semiconductors."}, "notes": ["Charges from +1 to −1 were calculated, in a supercell of 48 atoms whose images lie 11.9 Å apart. There, at one mean-value k-point, away from Γ, VASP relaxed ten defect structures with PBEsol, and then, with r²SCAN+rVV10, the best at each charge that the defect held. A relaxation stops, often at its first step in the second functional, once it is predicted to gain under 4 meV more in the first or 8 meV in the second, and that gain is counted. One that runs out of steps may have up to 50 meV left. The size correction (after Kumagai and Oba) uses a static permittivity of 8.9.", "Only its likeliest places were calculated, so a lower one may have been missed. Only the nearest neighbours are listed, so longer bonds may be left out.", "The remaining notes are on the crystal's structure and ground state.", "r²SCAN+rVV10 puts Cu's and Ag's filled d levels too high, so such a compound's gap is typically 0.6 to 1.1 eV too narrow, and can close.", "With spin–orbit coupling a gap in r²SCAN+rVV10 is usually too narrow, so it needn't be nearer the real one than the gap without."], "values": {"host_band_gap_eV": 2.18, "stable_charges": [1, -1], "transition_levels": [{"charges": "+1/-1", "above_valence_band_eV": 1.15, "below_conduction_band_eV": 1.03}]}, "structure": {"cell": {"a": 6.403, "c": 12.398}, "sites": [["Ag", "2a", 0, 0, 0], ["Mg", "4d", 0, 0.5, 0.25], ["Ga", "2b", 0, 0, 0.5], ["Te", "8i", 0.2383, 0.2383, 0.3792]], "relaxed_in": "r²SCAN+rVV10", "starting_structure": "a calculated one from the Alexandria database"}, "ground_state": {"method": "r²SCAN+rVV10", "program": "our DFT code", "energy_above_hull_meV_per_atom": 15, "magnetic_order": "none"}, "notes_on_the_results": {"notes": ["VASP then ran HSE06 on four of the defect's structures and on the perfect cell, with the atoms held. Those are the states that were stable in r²SCAN or might become so, and the hybrid hasn't tested any other charge. The valence-band top is the perfect cell's highest level, moved by r²SCAN's step from its k-point to the true top, and the gap of 2.2 eV is HSE06's by our DFT code. These values leave out spin–orbit coupling, which narrows the ground state's gap by 0.20 eV.", "As the Fermi level rises through the gap, the defect's charge goes from +1 to −1. (+1/−1) lies 1.15 eV above the valence-band top and 1.03 eV below the conduction-band bottom. It takes more than one electron at once (negative U), and there the charge 0 lies 0.78 eV higher.", "Counting from the valence-band top, the study from r²SCAN+rVV10's energies, in the same gap, has (+1/−1) at 1.07 eV.", "At a charge of +1, it has 1 Te at 1.75 Å and 1 Ag at 1.95 Å. At a charge of −1, it has 1 Ga at 1.62 Å, and one Ga atom has moved 1.2 Å towards it."]}, "run_times": {"this_property": ["Our DFT code, r²SCAN single point, 2 runs (8 atoms): 10 s (36 k-points) and 12 s (147 k-points) on 4 vCPUs (AMD EPYC).", "Our DFT code, r²SCAN single point with band energies, 3 runs (8 atoms): from 8 s (36 k-points, bands at 3 k-points) to 14 s (36 k-points, bands at 39 k-points) on 4 vCPUs (AMD EPYC), summing to 35 s.", "Our DFT code, HSE06 single point with band energies (8 atoms, 75 k-points, bands at 2 k-points): 93 s on 16 vCPUs (AMD EPYC).", "Our DFT code, r²SCAN DFPT Γ-point phonons, permittivity and Born charges with their ground state (8 atoms, 75 k-points, 7×7×7 k-mesh for the density and further k-points of its own for the field's response): 78 s on 16 vCPUs (AMD EPYC).", "pydefect, finite-size charge corrections, 19 runs: 2 to 3 s each on 4 vCPUs, summing to 50 s.", "Its runs, timed or not, include those on the perfect crystal, and the semilocal search for the defect's structures."]}}